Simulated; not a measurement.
{"formula": "Tl3(SeO4)2", "space_group": "R-3m", "property": "orbital make-up of the electronic states", "method": {"name": "r²SCAN+rVV10, with Löwdin's projections of the states", "program": "our DFT code", "known_error": "In our tests on 61 crystals, our DFT code and VASP agreed within 0.05 eV on a centre and 1 point on a share nine times in ten, but another choice of orbitals often changes a share by 10 to 60% of itself, and typically moves a centre by 0.1 eV, or by 0.3 for an early metal's d and 0.7 for a metal's p."}, "notes": ["Our DFT code projects the states on free atoms' orbitals, made orthogonal by Löwdin's method, and our own script averages over energy, so counts and shares are approximate.", "A shell's centre is the mean energy of the middle 80% of its filled states, over all its element's atoms, and its marks are the means around their 10% and 90% points. Its count includes its share of the bonds, so a formally empty shell has one too.", "What a shell has below the lowest energy that is counted, as in the 2s bands of N, O and F, is left out, so its count can be short.", "Energies are from the Fermi level, and states are counted down to −12 eV, or −17 for Tl 6s. A shell may have gaps between its marks, so its centre is a mean and needn't be a level. Weight in a distant band can pull a mark far out, and the centre too.", "Densities of states are of both spins, and are converged to about 5%, except beside narrow peaks and in dips. Those at the Fermi level are averaged over about 0.1 eV, so beside a steep edge they take in its tail.", "The rest of the states lies in shells that aren't named, such as most elements' outer s, or in no orbital, as between the atoms.", "These states are calculated without spin–orbit coupling, which would split Se 4p and Tl 6p."], "structure": {"cell": {"a": 5.726, "c": 21.71}, "sites": [["Tl", "3a", 0, 0, 0], ["Tl", "6c", 0, 0, 0.1993], ["Se", "6c", 0, 0, 0.393], ["O", "6c", 0, 0, 0.3179], ["O", "18h", 0.1573, 0.8427, 0.5807]], "relaxed_in": "r²SCAN+rVV10", "starting_structure": "a calculated one from the Alexandria database"}, "values": {"filled_shells": {"Tl 6s": {"electrons_per_atom": 1.7, "centre_eV": -3.44, "lower_mark_eV": -6.6, "upper_mark_eV": -1.0}, "Tl 6p": {"electrons_per_atom": 0.6, "centre_eV": -4.57, "lower_mark_eV": -8.5, "upper_mark_eV": -2.5}, "Se 4p": {"electrons_per_atom": 1.4, "centre_eV": -6.77, "lower_mark_eV": -7.3, "upper_mark_eV": -5.1}, "O 2p": {"electrons_per_atom": 4.8, "centre_eV": -3.74, "lower_mark_eV": -7.4, "upper_mark_eV": -2.0}}, "states_at_the_fermi_level_per_eV_per_atom": 0.19, "mean_states_per_eV_per_atom_in_ranges_from_the_fermi_level": {"−1.5 to 0 eV": 0.054, "−0.3 to 0 eV": 0.12, "0 to 0.3 eV": 0.26, "0 to 1.5 eV": 0.051}, "shares_at_the_fermi_level_percent": {"Tl 6s": 50, "O 2p": 44, "Tl 6p": 1, "Se 4p": 1, "the rest": 4}, "states_at_the_fermi_level_per_eV_per_atom_of_its_element": {"Tl 6s": 0.4, "Tl 6p": 0.01, "Se 4p": 0.011, "O 2p": 0.14}}, "ground_state": {"method": "r²SCAN+rVV10", "program": "our DFT code", "energy_above_hull_meV_per_atom": 12, "magnetic_order": "none"}, "notes_on_the_results": {"notes": ["Within 1.5 eV of the Fermi level the density of states, per eV and atom and averaged over about 0.1 eV, is highest (0.50) at the lower end of that range. Within 1.5 eV of the Fermi level it is lowest (0.000) at the upper end of that range."]}, "run_times": {"this_property": ["Our DFT code, r²SCAN+rVV10 single point with density of states (13 atoms, 8×8×8 k-mesh, 14×14×14 k-mesh for the density of states): 46 s on 16 vCPUs (Intel Xeon)."]}}